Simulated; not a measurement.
{"formula": "Yb2AmSbO6", "space_group": "P2_1/c", "property": "magnetic ground state among collinear orders", "method": {"name": "r²SCAN", "program": "dft", "known_error": "On compounds of Ce, Yb and the actinides in our tests, it told rightly whether a magnet has a net moment or is an antiferromagnet in 29 of 41, and gave moments to 30 of 43 that have no magnetic order."}, "notes": ["The moments are spins alone, and a site's is that within a sphere whose radius is about 0.4 of its atom's shortest bond.", "The values with spin–orbit coupling rest on a further run, with no atom moved and the spins started along c. All the others leave it out.", "Nearly all the compounds of Am from which the hull is built are copies of like elements' compounds, so a missing competing phase is likelier than usual.", "r²SCAN binds trivalent Yb too weakly, by about 0.6 eV for each Yb atom beyond its usual error, and divalent YbCl₂ by 0.4, in our tests against measurement. It also puts Yb's filled 4f levels too high, which narrows the gap of a compound of divalent Yb or closes it.", "A partly filled 5f shell has several states in r²SCAN, and a calculation can end in one that is up to 0.1 eV per atom above the lowest, with another gap and another ranking of the magnetic orders. In our tests against measurement, r²SCAN bound trivalent americium too weakly, by about 0.8 eV for each Am atom, and tetravalent by 0.4. So it can make americium divalent where it really isn't.", "The moments on americium are the spins alone, without the orbital moment. In trivalent americium, the usual kind, the orbital moment cancels the spin, so americium may really have no moment.", "r²SCAN puts the filled 5f levels of americium too high and the empty ones too low, so the real gap may be much wider than r²SCAN's, as it was by 1.5 to 2 eV in our tests of three dioxides."], "caution": "Some of these results are doubtful; see the notes after them.", "values": {"magnetic_order": "ferromagnetic", "kind_of_order_is_decided_in_this_method": true, "net_moment_μB_per_formula_unit": 6.0, "magnetisation_T": 0.5, "site_moments_μB": {"Yb": -0.32, "Am": 5.79}, "with_spin_orbit": {"sizes_of_spin_moments_μB": {"Yb": 0.22, "Am": 5.59}, "net_spin_moment_μB_per_formula_unit": 6.04}, "without_it_on_the_same_k_points": {"sizes_of_spin_moments_μB": {"Yb": 0.32, "Am": 5.79}, "net_spin_moment_μB_per_formula_unit": 6.0}}, "structure": {"cell": {"a": 5.636, "b": 5.975, "c": 10.068, "beta": 124.98}, "sites": [["Yb", "4e", 0.2448, 0.0473, 0.7323], ["Am", "2a", 0, 0, 0], ["Sb", "2d", 0.5, 0, 0.5], ["O", "4e", 0.1491, 0.0891, 0.2808], ["O", "4e", 0.2441, 0.6643, 0.0416], ["O", "4e", 0.4349, 0.2269, 0.0957]], "relaxed_in": "r²SCAN", "starting_structure": "a guess, made by putting other elements into another crystal's structure, with its cell estimated from like compounds, by learned potentials and a fit to DFT's volumes"}, "ground_state": {"method": "r²SCAN", "program": "dft", "energy_above_hull_meV_per_atom": 197}, "notes_on_the_results": {"notes": ["By their coarse meshes of k-points, the list's energies can be several meV off.", "The crystal's relaxation moved far from the starting structure.", "Two compounds that might be among its lowest competing phases, Yb₃AmO₆ (structure by analogy, space group P1, with 40 atoms in its primitive cell) and Yb₅Am₁₁O₂₄ (structure by analogy, space group P1, with 40 atoms in its primitive cell), went uncalculated, so the energy above the hull may be too low.", "The opposed moments on Yb are too small to count in the order's name, and over 0.5 μB they would make it ferrimagnetic.", "This is the lowest state found from 20 collinear starts. The list's distances and energies, per Am, are from rougher runs with fewer k-points, on the structure relaxed from parallel spins. With the two compared states relaxed and with the full k-points, the best other state lies 4.3 meV per Am higher. The list leaves out further states, from −39 up."]}}